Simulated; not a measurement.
{"formula": "SrSn(PO4)2", "space_group": "P-3", "property": "electric field gradients and quadrupole couplings", "method": {"name": "r²SCAN", "program": "dft", "known_error": "In our tests on 74 crystals, 83 quadrupole couplings of various elements lay typically 10% from the measured ones, and within 25% four times in five, though small ones can be far off."}, "notes": ["The gradients are for atoms at rest. Vzz is the tensor's principal value of largest size. A coupling is the size of eQVzz/h, for the isotope's tabulated quadrupole moment Q (Stone, IAEA, INDC(NDS)-0833, 2021). A site's number counts its element's sites in the structure's order.", "Spin–orbit coupling is left out, which can move the gradients at and beside Sn. In our tests it moved some heavy elements' by next to nothing, and Bi's in Bi₂Se₃ by over half.", "The remaining notes are on the crystal's structure and ground state.", "The gap in r²SCAN is typically 20 to 30% too narrow, by our tests."], "caution": "The crystal's structure or ground state is in some doubt; see the notes after the results.", "values": {"sites": {"Sr": {"Vzz_1e21_V_per_m2": 3.33, "asymmetry": 0.0, "isotope": "87Sr", "quadrupole_coupling_size_MHz": 24.6, "highest_NQR_line_MHz": 4.1}, "Sn": {"Vzz_1e21_V_per_m2": -4.47, "asymmetry": 0.0}, "P": {"Vzz_1e21_V_per_m2": -3.18, "asymmetry": 0.0}, "O1": {"Vzz_1e21_V_per_m2": 7.29, "asymmetry": 0.0, "Vzz_axis": "along c (towards a neighbouring P)", "isotope": "17O", "quadrupole_coupling_size_MHz": 4.51, "highest_NQR_line_MHz": 1.35}, "O2": {"Vzz_1e21_V_per_m2": 10.6, "asymmetry": 0.3, "Vzz_axis": "at 15° to its shortest bond (to P)", "isotope": "17O", "quadrupole_coupling_size_MHz": 6.59, "highest_NQR_line_MHz": 1.94}}}, "structure": {"cell": {"a": 4.87, "c": 7.466}, "sites": [["Sr", "1a", 0, 0, 0], ["Sn", "1b", 0, 0, 0.5], ["P", "2d", "1/3", "2/3", 0.2594], ["O", "2d", "1/3", "2/3", 0.0576], ["O", "6g", 0.0574, 0.3475, 0.3277]], "relaxed_in": "r²SCAN", "starting_structure": "a calculated one from the Alexandria database"}, "ground_state": {"method": "r²SCAN", "program": "dft", "energy_above_hull_meV_per_atom": 27, "magnetic_order": "none"}, "notes_on_the_results": {"notes": ["By Löwdin's projections, O1's p orbital along the axis of Vzz holds 1.56 electrons, and the two across it 1.75 each on average; O2's p orbital along the axis of Vzz holds 1.52 electrons, and the two across it 1.80 each on average. These counts move charge from anions to cations, so they compare only between sites with like neighbours, and to about 0.03 electron. In our tests such counts followed large changes of a gradient, but not always those of about 10%.", "The remaining notes are on the crystal's structure and ground state.", "The crystal lies 27 meV per atom above another structure of this formula, a measured one (COD 7001617) in space group C2/c."]}, "run_times": {"this_property": ["r²SCAN single point with electric field gradients (12 atoms, 288 k-points): 10 s on 4 vCPUs (AMD EPYC).", "r²SCAN single point (12 atoms, 288 k-points): 13 s on 4 vCPUs (AMD EPYC).", "Together these used 92 vCPU-seconds."]}}